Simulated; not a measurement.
{"formula": "MgTi3S6", "space_group": "P-3m1", "property": "Bader charges", "method": {"name": "r²SCAN+rVV10, with Bader's analysis of the density", "program": "our DFT code", "known_error": "In our tests on over 100 crystals, our DFT code's and VASP's mean charges of an element differed by 0.01 e in the median, and by about 0.3 e at most, in perchlorates, where our DFT code's match a calculation with all the electrons."}, "notes": ["Sites are numbered by element in the order of the structure's list, and are given only where an element's atoms differ by 0.05 e or more.", "A Bader charge is not an oxidation state: in a salt it's usually smaller, and in an alloy it also counts how the atoms share the space.", "Our own script averages the atoms' charges, and gives any maximum of the density on a bond between two like atoms of a non-metal or metalloid to those atoms.", "Electrons between the atoms, as in an electride, count as an atom's unless the density has a maximum there.", "The remaining notes are on the crystal's structure and ground state.", "Without a U, r²SCAN+rVV10 can turn an insulating sulfide or selenide with moments into a metal, as r²SCAN did GaV₄S₈ in our tests, though most such metals had no gap in HSE06 either.", "r²SCAN+rVV10 can give a metal moments that are too large, or that the real one lacks, and can choose the wrong order."], "caution": "The crystal's structure or ground state is in some doubt; see the notes after the results.", "values": {"mean_charges_e": {"Mg": 1.7, "Ti": 1.75, "S": -1.16}, "charges_of_unlike_sites_e": {"Ti1": 1.87, "Ti2": 1.69, "S1": -1.53, "S2": -0.95, "S3": -1.0}, "mean_basin_volumes_Å3": {"Mg": 5.3, "Ti": 9.3, "S": 25.2}}, "structure": {"cell": {"a": 3.482, "c": 17.579}, "sites": [["Mg", "1a", 0, 0, 0], ["Ti", "1b", 0, 0, 0.5], ["Ti", "2c", 0, 0, 0.182], ["S", "2d", "1/3", "2/3", 0.0886], ["S", "2d", "1/3", "2/3", 0.4215], ["S", "2d", "1/3", "2/3", 0.7454]], "relaxed_in": "r²SCAN+rVV10", "starting_structure": "a calculated one from the Materials Project"}, "ground_state": {"method": "r²SCAN+rVV10", "program": "our DFT code", "energy_above_hull_meV_per_atom": 99, "magnetic_order": "ferromagnetic", "kind_of_order_is_decided_in_this_method": false}, "notes_on_the_results": {"notes": ["The remaining notes are on the crystal's structure and ground state.", "The crystal's relaxation began in space group P3m1 with 10 atoms in the primitive cell, and ended within 0.03 Å of the higher symmetry of space group P-3m1.", "Learned potentials relaxed some other structures of this formula and put them higher, and DFT didn't calculate them, so one may still be lower.", "The magnetic order is undecided, since the lowest states are too close to rank with confidence."]}, "run_times": {"this_property": ["Our DFT code, r²SCAN+rVV10 single point with Bader charges (10 atoms, 768 k-points, spin-polarised): 32 s on 16 vCPUs (Intel Xeon)."]}}